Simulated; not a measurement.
{"formula": "CuInS2", "space_group": "P-4m2", "property": "Seebeck coefficient against doping and temperature", "of": {"carriers": "holes"}, "method": {"name": "Boltzmann equation at a constant relaxation time, on HSE06's bands with spin–orbit coupling, as our own script fitted them to its levels and r²SCAN's", "program": "The DFT code and BoltzTraP2 26.3.1", "known_error": "In our tests on 16 doped crystals with gaps under 1 eV in r²SCAN, it missed 66 measured coefficients by 20 μV/K in the median, and nine in ten by under 70."}, "notes": ["BoltzTraP2 interpolated the bands from 202 k-points that symmetry leaves distinct, and misses further points near the edges by about 2 meV.", "Each mass is that of one parabolic band with as many holes and the same conductivity or Seebeck coefficient.", "The values without an axis are for grains of all orientations side by side.", "While one sign of carrier conducts, the coefficient depends on how the relaxation time changes with energy, and not on its length. The second set of values has scattering in proportion to the density of states, which in doped crystals missed measurements by more, nearly always falling short, and sometimes had the wrong sign.", "Doping only moves the Fermi level in the static crystal's bands, which is crude at 10²¹ per cm³. Phonon drag and polarons are left out, and whether the crystal can be so doped or so heated isn't calculated.", "The remaining notes are on the crystal's structure and ground state.", "r²SCAN puts Cu's and Ag's filled d levels too high, so such a compound's gap is typically 0.6 to 1.1 eV too narrow, and can close."], "caution": "Some of these results are doubtful; see the notes after them.", "structure": {"cell": {"a": 3.932, "c": 5.489}, "sites": [["Cu", "1a", 0, 0, 0], ["In", "1c", 0.5, 0.5, 0.5], ["S", "2g", 0, 0.5, 0.222]], "relaxed_in": "r²SCAN", "starting_structure": "a calculated one from the Open Quantum Materials Database"}, "values": {"net_doping_per_cm3": [1e+18, 1e+19, 1e+20, 1e+21], "seebeck_coefficient_microvolt_per_K": {"300 K": [584, 388, 205, 65], "600 K": [684, 486, 292, 119], "900 K": [726, 541, 345, 162]}, "seebeck_coefficient_with_scattering_by_density_of_states_microvolt_per_K": {"300 K": [463, 275, 137, 40], "600 K": [607, 411, 226, 77], "900 K": [267, 468, 280, 107]}, "seebeck_coefficient_by_axis_microvolt_per_K": {"a": {"300 K": [585, 389, 206, 66], "600 K": [686, 488, 293, 121], "900 K": [731, 544, 348, 167]}, "c": {"300 K": [582, 387, 204, 63], "600 K": [681, 483, 288, 114], "900 K": [717, 533, 337, 152]}}, "conductivity_over_relaxation_time_1e18_per_ohm_m_s": {"300 K": [0.031, 0.31, 3.1, 31], "600 K": [0.031, 0.31, 3.1, 30], "900 K": [0.03, 0.3, 3.0, 29]}, "conductivity_over_relaxation_time_by_axis_1e18_per_ohm_m_s": {"a": {"300 K": [0.032, 0.32, 3.2, 32], "600 K": [0.032, 0.32, 3.2, 31], "900 K": [0.031, 0.31, 3.1, 30]}, "c": {"300 K": [0.029, 0.29, 2.9, 29], "600 K": [0.029, 0.29, 2.9, 27], "900 K": [0.027, 0.27, 2.7, 25]}}, "undoped_seebeck_coefficient_microvolt_per_K": {"600 K": -634, "900 K": -393}, "undoped_seebeck_coefficient_with_scattering_by_density_of_states_microvolt_per_K": {"600 K": -927, "900 K": -608}, "undoped_seebeck_coefficient_by_axis_microvolt_per_K": {"a": {"600 K": -615, "900 K": -376}, "c": {"600 K": -670, "900 K": -426}}, "undoped_conductivity_over_relaxation_time_1e18_per_ohm_m_s": {"600 K": 9.6e-05, "900 K": 0.0069}, "undoped_conductivity_over_relaxation_time_by_axis_1e18_per_ohm_m_s": {"a": {"600 K": 9.4e-05, "900 K": 0.0068}, "c": {"600 K": 0.0001, "900 K": 0.0071}}, "undoped_carriers_of_each_sign_per_cm3": {"600 K": 500000000000000.0, "900 K": 3.9e+16}, "fermi_level_below_the_valence_band_top_eV": {"300 K": [-0.09, -0.03, 0.04, 0.18], "600 K": [-0.26, -0.14, -0.01, 0.17], "900 K": [-0.45, -0.27, -0.09, 0.14]}, "conductivity_mass_in_electron_masses": {"300 K": [0.91, 0.91, 0.9, 0.91], "600 K": [0.91, 0.91, 0.91, 0.94], "900 K": [0.95, 0.95, 0.95, 0.99]}, "seebeck_mass_in_electron_masses": {"300 K": [2.0, 2.0, 2.2, 2.2], "600 K": [2.2, 2.2, 2.2, 2.2], "900 K": [2.2, 2.2, 2.2, 2.3]}, "highest_power_factor_over_relaxation_time_1e10_W_per_m_K2_s": {"300 K": 16, "600 K": 43, "900 K": 75}, "doping_at_that_power_factor_per_cm3": {"300 K": 3e+20, "600 K": 8e+20, "900 K": 1e+21}, "seebeck_coefficient_at_that_power_factor_microvolt_per_K": {"300 K": 124, "600 K": 136, "900 K": 162}, "gap_of_these_bands_eV": 1.12}, "ground_state": {"method": "r²SCAN", "program": "dft", "energy_above_hull_meV_per_atom": 0, "magnetic_order": "none"}, "notes_on_the_results": {"notes": ["The bands are r²SCAN's, corrected by a fit to HSE06's own levels at 66 k-points. Near the edges the fit misses a point that is left out of it by about 8 meV, on average.", "The bands have a gap of 1.12 eV, against a gap of 0.29 eV in r²SCAN with spin–orbit coupling.", "Within 0.3 eV of their top, the valence bands have maxima at Γ (one valley) and at Γ (one valley, shared by 2 bands, 0.03 eV lower).", "The undoped crystal's own electrons and holes change the coefficient by 10 μV/K or more up to 10¹⁸ per cm³ at 900 K, and the second set's often at heavier doping and lower temperature too. Those values hang on the gap, and on giving electrons and holes the same relaxation time.", "The undoped values hang on the gap, and the coefficient above all on the assumption that electrons and holes have the same relaxation time. At 600 and 900 K they hold only for a perfect crystal, since a real one's defects can outnumber so few carriers. At 600 K the coefficient can be tens of μV/K off, since the sums count no state over 18 kT from the Fermi level. At 300 K the gap is too wide for the sums to give them.", "The highest power factor is sought among the dopings of 10¹⁷ to 10²¹ per cm³ that give the coefficient the carriers' own sign, and leave the Fermi level within 0.5 eV of the gap. At 900 K it is still rising at one of those limits."]}, "run_times": {"this_property": ["r²SCAN+SOC single point with band energies, 6 runs (4 atoms, 216 k-points): from 13 s (bands at 8 k-points) to 34 s (bands at 85 k-points) on 4 vCPUs, summing to 2.0 min.", "Gaussian-process model of a hybrid's correction to the bands, 3 runs: 1 to 2 s each on 4 vCPUs (AMD EPYC), summing to 5 s.", "HSE06+SOC single point with band energies, 2 runs (4 atoms, 108 k-points, light settings): 2.5 min (bands at 20 k-points) and 4.9 min (bands at 26 k-points) on 16 vCPUs (AMD EPYC).", "BoltzTraP2, band interpolation and Boltzmann transport (4 atoms, 8 bands, 202 irreducible k-points): 17 s on 4 vCPUs (AMD EPYC).", "BoltzTraP2, band interpolation and search for valleys (4 atoms, 8 bands, 202 irreducible k-points): 18 s on 4 vCPUs (AMD EPYC).", "Together these used 2.2 vCPU-hours."]}}